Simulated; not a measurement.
{"material": "amorphous SiO₂/largely crystalline HfO₂ with an oxide layer of 50% Gd and 50% La, at 10.9×10¹⁴ cations/cm²", "family": "thinner and thicker dipole layers between amorphous silica and largely crystalline hafnia", "design": {"dopant": "Gd", "codopant": "La", "share": 50, "cations": 12}, "added_cations_1e14_per_cm2": {"Gd": 5.44, "La": 5.44}, "method": "Learned potentials made this structure. NEP89 quenched the two films, and PET-MAD relaxed them, and then, with every mass set to 25 u, melted the middle of the stack at 5000 K, held it at 3200 K for 4.5 ps, cooled it to 1400 K in 9 ps and then to 100 K, and relaxed it. r²SCAN in VASP at 420 eV (PAW, Γ point, dipole correction) then relaxed it for up to 12 steps, towards 0.12 eV/Å. Atoms tagged 0 stayed where the potentials put them, and those tagged 2 moved as one body. A threshold shift is the vacuum step of a blank, which is the same stack with a layer of HfO₂, less this stack's. The learned potential is poor for open 4f shells, so it melted Y in place of Gd, and only the DFT relaxation tells the two apart. There Gd is trivalent, with its 4f electrons held in the core, so their levels are left out of the gap. Our DFT code has no PAW file of Eu, Gd or Yb with 4f in the core, so VASP calculated these cells. The undoped ones are our DFT code's. The blank's layer has as many cations as this one. What HSE06 adds to the blank is taken from a blank with eight. No cell was tested for whether bonds still join the silica to the hafnia.", "check_against_measurements": "At this dose the method failed its check. With La, Al and Y, mean shifts from the blank were 0.37 V off, where predicting no shift gives 0.29, though the three came out in the measured order. From the stack with no layer, which wasn't the check's zero, they were 0.20 V off. The measured values were interpolated or scaled from other doses, and the other elements and quantities are unchecked at this one. Measured with Gd alone, in other stacks: about −0.35 V from a cap of unknown dose, though +0.11 V without the gate's silicon overlayer (Caraveo-Frescas et al., Applied Physics Letters, 2012). Measured with La alone, in other stacks: −55 mV for each 10¹⁴/cm² (Suarez-Segovia et al., IEEE Electron Device Letters), and −0.35 V from a cap of unknown dose (Sato et al., VLSI Symposium 2008).", "limits": "There is no silicon channel, gate metal or fixed charge, and the layer was put at the interface by hand. The potentials have no explicit long-range electrostatics. PET-MAD's energies favour large dipoles more than r²SCAN's do, so it probably exaggerates differences between layers. The slab's free faces can set its gap. The melt's height is fixed by an assumed volume for each oxide, which the added thickness mostly repeats.", "note": "This is one small glass. Its step scatters from glass to glass by 0.6 to 1.2 V, depending on the layer, so only the mean of many is a prediction. A state's shares are of its weight inside VASP's PAW spheres, and another division would give other shares.", "zero_of_the_shifts": "The blank only adds HfO₂ to HfO₂, which should shift nothing, yet its vacuum step lies 0.41 ± 0.05 V from that of the stack with no layer, for an unknown cause. So the zero of these shifts is unsure by about that much, and those from the blank were mostly more negative than the measured ones.", "threshold_shift_of_all_cells_V": {"mean": -0.717, "standard_error": 0.077, "cells": 127, "mean_from_the_stack_with_no_layer": -0.307}, "r2SCAN": {"vacuum_step_hafnia_less_silica_eV": 0.442, "slab_gap_eV": 2.877, "highest_filled_state_shares": {"O": 0.94, "Si": 0.0, "Hf": 0.04, "Gd": 0.01, "La": 0.01}, "lowest_empty_state_shares": {"O": 0.64, "Si": 0.35, "Hf": 0.0, "Gd": 0.01, "La": 0.0}, "threshold_shift_V": -1.993, "largest_force_left_eV_per_angstrom": 0.542, "dopants": {"Gd": {"effective_coordination_number": 4.81, "oxygen_bond_angstrom": 2.257, "share_of_its_oxygens_on_Si": 0.58, "share_of_its_oxygens_on_Hf": 0.46}, "La": {"effective_coordination_number": 5.91, "oxygen_bond_angstrom": 2.461, "share_of_its_oxygens_on_Si": 0.26, "share_of_its_oxygens_on_Hf": 0.7}}, "Si_O_Si_bridges": 39, "oxygens_on_one_Si": 17, "O_O_bonds": 0}, "structure_from_the_learned_potentials": {"cell_angstrom": [10.5, 10.5, 31.0], "elements": "O Si Si O O O Si O O O O Si O Si Si O Si Si O O O Si Si O O O O O O O O O Si O O O Si Si O O O Si O O O O Si O Si O Si O O O O Si O O Si Si O O Si Si O O Si O Si O O O Hf O O Hf O O Hf O O O Hf Hf Hf O O Hf O O Hf O O Hf O O O Hf O O O O O O Hf Hf O O O O O O O O O O O Hf Hf O O O O O O Hf Hf O O Hf O O Hf Hf Hf O O O O Hf O Hf Hf Hf Gd O O La Gd O O La La Gd O O O O O O O O Gd La La O Gd O La O O O Gd O", "tags": "110111100111101011111011101101111001010000000011000001100111110010010000122122112221122122111222111111122111211212221221112122122211222221111221111111111111111111111111111111", "positions_angstrom": [[1.437, 2.496, 9.714], [1.913, 8.091, 9.395], [0.545, 3.571, 8.944], [1.208, 3.053, 12.411], [7.319, 4.322, 9.959], [6.498, 7.624, 16.717], [4.987, 1.887, 11.616], [4.433, 6.752, 5.357], [5.133, 9.379, 5.853], [9.982, 0.471, 13.99], [4.845, 5.498, 9.62], [8.746, 4.977, 10.54], [0.464, 8.889, 12.946], [8.955, 9.348, 6.993], [1.403, 5.762, 15.585], [5.259, 4.156, 5.413], [0.631, 9.615, 11.549], [7.32, 2.714, 15.035], [3.648, 9.023, 13.094], [5.748, 1.435, 10.254], [8.74, 4.887, 12.132], [8.358, 6.497, 8.247], [4.928, 9.447, 12.198], [3.41, 2.062, 11.24], [5.004, 0.578, 12.628], [4.256, 7.725, 7.794], [8.809, 6.469, 9.807], [10.192, 4.363, 10.064], [6.817, 6.023, 8.171], [3.243, 4.798, 12.825], [7.138, 2.171, 16.565], [2.549, 6.048, 16.689], [5.842, 10.475, 9.588], [9.848, 2.943, 7.97], [9.446, 10.3, 8.207], [6.256, 8.683, 12.644], [4.066, 5.213, 5.791], [1.823, 2.075, 11.236], [5.896, 3.523, 7.823], [5.955, 1.586, 5.898], [10.474, 4.151, 5.68], [6.244, 3.152, 6.277], [1.408, 8.662, 8.03], [2.59, 8.597, 5.79], [10.284, 9.016, 6.068], [8.441, 7.936, 7.567], [0.207, 9.592, 14.443], [8.96, 1.28, 10.683], [6.064, 0.06, 6.511], [7.864, 3.404, 6.091], [1.165, 8.214, 6.497], [2.559, 4.74, 5.343], [1.379, 4.453, 7.846], [7.354, 9.894, 9.661], [1.178, 0.627, 11.59], [1.242, 4.994, 6.295], [0.971, 6.608, 6.326], [2.504, 6.634, 9.418], [2.332, 3.703, 13.538], [8.89, 10.463, 9.782], [4.848, 9.498, 10.5], [9.638, 8.707, 15.289], [9.262, 3.897, 6.755], [3.867, 6.323, 8.584], [1.858, 8.804, 10.751], [5.434, 0.229, 8.011], [4.122, 8.143, 6.196], [9.873, 9.378, 10.567], [6.134, 4.733, 8.884], [9.126, 5.378, 7.397], [7.634, 10.082, 6.354], [3.843, 5.244, 7.39], [7.148, 4.779, 18.91], [5.573, 7.727, 23.84], [5.572, 10.451, 23.647], [2.202, 7.267, 18.381], [9.073, 7.727, 23.839], [7.325, 5.241, 25.601], [5.558, 0.476, 21.162], [8.234, 3.021, 18.979], [9.075, 10.45, 23.647], [0.322, 2.8, 25.651], [9.073, 3.948, 25.228], [8.778, 2.495, 20.966], [9.011, 10.048, 21.602], [3.822, 5.242, 25.602], [9.071, 2.476, 23.839], [5.38, 4.261, 21.611], [3.822, 8.05, 25.654], [7.322, 2.799, 25.657], [2.267, 5.867, 21.292], [1.709, 5.502, 19.357], [5.526, 4.593, 17.65], [9.074, 9.197, 25.23], [0.323, 8.049, 25.653], [0.324, 10.492, 25.604], [0.516, 6.395, 22.048], [5.51, 9.21, 17.707], [7.399, 1.281, 22.013], [7.272, 6.732, 22.077], [2.031, 2.596, 18.671], [7.953, 5.271, 17.104], [3.35, 4.124, 21.381], [0.322, 5.242, 25.602], [2.074, 3.947, 25.228], [8.267, 1.139, 17.916], [4.045, 6.574, 22.044], [7.551, 4.055, 21.333], [7.323, 10.49, 25.604], [0.631, 8.308, 18.022], [7.085, 9.323, 21.319], [9.075, 5.201, 23.644], [7.608, 9.847, 17.33], [2.074, 10.45, 23.647], [5.574, 5.201, 23.645], [5.574, 2.476, 23.841], [5.755, 8.002, 19.225], [5.574, 3.948, 25.228], [7.322, 6.612, 24.128], [10.317, 3.767, 20.624], [5.696, 5.561, 20.212], [0.212, 9.108, 21.56], [2.074, 2.476, 23.839], [8.585, 6.141, 19.363], [3.823, 2.8, 25.654], [3.823, 1.361, 24.13], [5.72, 7.682, 21.143], [7.324, 8.049, 25.655], [2.072, 5.201, 23.645], [2.073, 9.197, 25.229], [8.85, 0.654, 19.873], [3.806, 1.195, 22.04], [0.322, 6.611, 24.127], [5.574, 9.198, 25.23], [0.322, 1.361, 24.128], [2.072, 7.728, 23.837], [3.823, 10.491, 25.605], [1.447, 6.915, 14.494], [10.35, 1.356, 21.948], [2.259, 9.414, 21.508], [4.776, 6.303, 14.761], [7.322, 1.362, 24.13], [3.822, 6.612, 24.127], [6.248, 5.728, 16.042], [3.383, 7.88, 15.076], [5.111, 9.572, 15.544], [10.089, 1.53, 17.391], [1.559, 0.21, 17.693], [3.622, 0.516, 14.659], [5.43, 2.603, 20.454], [2.098, 0.128, 20.04], [0.179, 3.886, 18.191], [7.237, 9.163, 14.659], [5.335, 5.055, 13.026], [6.239, 3.945, 14.808], [5.681, 3.182, 12.153], [1.37, 4.331, 14.737], [2.433, 7.746, 20.363], [8.788, 3.395, 14.621], [7.302, 1.434, 14.022], [3.504, 1.014, 16.796], [3.506, 8.543, 17.483], [9.34, 5.447, 14.203], [4.452, 2.512, 18.168], [8.929, 7.522, 17.392], [10.459, 5.667, 16.342], [9.089, 5.733, 21.415], [4.385, 9.258, 21.425], [1.929, 2.31, 21.032], [5.521, 0.353, 19.056], [7.608, 6.495, 14.582], [3.148, 2.484, 14.146], [9.101, 1.97, 12.818], [1.67, 9.855, 15.179]]}, "structure_after_r2SCAN": {"cell_angstrom": [10.5, 10.5, 31.0], "elements": "O Si Si O O O Si O O O O Si O Si Si O Si Si O O O Si Si O O O O O O O O O Si O O O Si Si O O O Si O O O O Si O Si O Si O O O O Si O O Si Si O O Si Si O O Si O Si O O O Hf O O Hf O O Hf O O O Hf Hf Hf O O Hf O O Hf O O Hf O O O Hf O O O O O O Hf Hf O O O O O O O O O O O Hf Hf O O O O O O Hf Hf O O Hf O O Hf Hf Hf O O O O Hf O Hf Hf Hf Gd O O La Gd O O La La Gd O O O O O O O O Gd La La O Gd O La O O O Gd O", "tags": "110111100111101011111011101101111001010000000011000001100111110010010000122122112221122122111222111111122111211212221221112122122211222221111221111111111111111111111111111111", "positions_angstrom": [[1.447, 2.499, 9.682], [1.94, 8.138, 9.401], [0.545, 3.571, 8.944], [1.274, 3.212, 12.326], [7.361, 4.32, 9.912], [6.48, 7.952, 16.358], [5.042, 2.065, 11.548], [4.433, 6.752, 5.357], [5.133, 9.379, 5.853], [9.648, 0.482, 13.834], [4.852, 5.502, 9.613], [8.768, 4.976, 10.535], [0.45, 9.021, 12.889], [8.955, 9.348, 6.993], [1.39, 6.024, 15.415], [5.259, 4.156, 5.413], [0.675, 9.751, 11.518], [7.137, 2.946, 15.023], [3.515, 9.303, 12.988], [5.787, 1.564, 10.184], [8.772, 4.787, 12.119], [8.358, 6.497, 8.247], [4.839, 9.63, 12.135], [3.47, 2.217, 11.146], [5.039, 0.75, 12.546], [4.256, 7.725, 7.794], [8.81, 6.48, 9.811], [10.221, 4.409, 10.034], [6.817, 6.023, 8.171], [3.253, 5.076, 12.579], [6.954, 2.44, 16.571], [2.506, 6.298, 16.563], [5.846, 10.575, 9.584], [9.848, 2.943, 7.97], [9.446, 10.3, 8.207], [6.105, 8.789, 12.599], [4.066, 5.213, 5.791], [1.884, 2.187, 11.212], [5.896, 3.523, 7.823], [5.955, 1.586, 5.898], [10.474, 4.151, 5.68], [6.244, 3.152, 6.277], [1.408, 8.662, 8.03], [2.59, 8.597, 5.79], [10.284, 9.016, 6.068], [8.441, 7.936, 7.567], [0.055, 9.709, 14.336], [8.982, 1.438, 10.577], [6.064, 0.06, 6.511], [7.864, 3.404, 6.091], [1.165, 8.214, 6.497], [2.559, 4.74, 5.343], [1.379, 4.453, 7.846], [7.355, 9.988, 9.688], [1.27, 0.742, 11.611], [1.242, 4.994, 6.295], [0.971, 6.608, 6.326], [2.523, 6.676, 9.425], [2.396, 3.999, 13.366], [8.895, 10.556, 9.771], [4.789, 9.657, 10.448], [9.503, 8.696, 15.079], [9.262, 3.897, 6.755], [3.867, 6.323, 8.584], [1.862, 8.892, 10.72], [5.434, 0.229, 8.011], [4.122, 8.143, 6.196], [9.902, 9.518, 10.56], [6.134, 4.733, 8.884], [9.126, 5.378, 7.397], [7.634, 10.082, 6.354], [3.843, 5.244, 7.39], [7.234, 5.046, 18.647], [5.816, 8.128, 23.567], [5.814, 10.852, 23.373], [2.204, 7.556, 18.202], [9.315, 8.128, 23.565], [7.567, 5.642, 25.328], [5.774, 0.816, 20.918], [8.411, 3.359, 18.748], [9.318, 10.851, 23.374], [0.564, 3.201, 25.378], [9.315, 4.349, 24.955], [8.966, 2.848, 20.734], [9.209, 10.402, 21.373], [4.064, 5.642, 25.328], [9.313, 2.877, 23.565], [5.615, 4.55, 21.375], [4.064, 8.45, 25.38], [7.565, 3.2, 25.383], [2.498, 6.217, 21.077], [1.812, 5.826, 19.202], [5.538, 4.934, 17.514], [9.316, 9.598, 24.957], [0.566, 8.45, 25.38], [0.566, 10.893, 25.33], [0.756, 6.793, 21.809], [5.562, 9.517, 17.493], [7.618, 1.627, 21.764], [7.519, 7.14, 21.805], [2.094, 2.888, 18.463], [7.911, 5.635, 16.749], [3.587, 4.483, 21.135], [0.564, 5.643, 25.328], [2.316, 4.348, 24.955], [8.303, 1.437, 17.76], [4.256, 6.989, 21.786], [7.762, 4.371, 21.174], [7.565, 10.891, 25.33], [0.631, 8.614, 17.861], [7.288, 9.694, 21.054], [9.317, 5.602, 23.371], [7.672, 10.162, 17.074], [2.316, 10.851, 23.373], [5.816, 5.602, 23.372], [5.816, 2.877, 23.568], [6.11, 8.307, 18.946], [5.816, 4.349, 24.955], [7.565, 7.013, 23.854], [10.508, 4.088, 20.404], [5.948, 5.903, 20.03], [0.406, 9.472, 21.297], [2.316, 2.876, 23.565], [8.797, 6.278, 19.026], [4.065, 3.201, 25.381], [4.065, 1.762, 23.856], [5.949, 8.031, 20.88], [7.566, 8.45, 25.382], [2.314, 5.602, 23.372], [2.316, 9.598, 24.956], [9.028, 0.98, 19.628], [4.106, 1.649, 21.779], [0.564, 7.012, 23.854], [5.816, 9.598, 24.957], [0.564, 1.762, 23.855], [2.315, 8.129, 23.564], [4.065, 10.892, 25.331], [1.46, 7.208, 14.37], [10.55, 1.71, 21.684], [2.465, 9.703, 21.287], [4.552, 6.448, 14.645], [7.564, 1.762, 23.856], [4.065, 7.013, 23.854], [6.116, 6.037, 15.863], [3.359, 8.164, 14.987], [5.112, 9.954, 15.396], [10.081, 1.789, 17.132], [1.525, 0.518, 17.607], [3.513, 0.792, 14.517], [5.722, 2.999, 20.092], [2.311, 0.464, 19.872], [0.27, 4.208, 18.0], [7.214, 9.64, 14.464], [5.423, 5.352, 12.887], [6.017, 4.11, 14.782], [5.745, 3.375, 12.04], [1.426, 4.596, 14.574], [2.612, 8.081, 20.116], [8.634, 3.567, 14.646], [7.147, 1.647, 14.025], [3.448, 1.241, 16.643], [3.591, 8.772, 17.349], [9.126, 5.658, 14.257], [4.566, 2.773, 17.898], [8.861, 7.878, 17.289], [10.458, 5.899, 16.191], [9.332, 6.073, 21.132], [4.602, 9.62, 21.148], [2.129, 2.659, 20.81], [5.655, 0.651, 18.823], [7.214, 6.422, 14.134], [3.282, 2.831, 14.002], [8.914, 2.209, 12.75], [1.455, 10.154, 15.083]]}, "run_times": ["melt and quench of 2 cells with the learned potential PET-MAD, 64 runs (174 atoms): 2,532 to 4,941 s each on 4 vCPUs (AMD EPYC, Intel Xeon).", "r²SCAN relaxation in VASP, 127 runs (174 atoms): 2,236 to 8,205 s each on 16 vCPUs (AMD EPYC, Intel Xeon).", "HSE06 single point in VASP, 4 runs (174 atoms): 1,864 to 2,504 s each on 16 vCPUs (AMD EPYC, Intel Xeon)."]}